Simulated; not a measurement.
{"formula": "Ca2CuCoN2", "space_group": "Pmmm", "property": "band gap and magnetic moments under pressure", "method": {"name": "r²SCAN, from cells of slightly less and more volume with the shape and atoms relaxed, at 0 K", "program": "dft", "known_error": "In our tests of r²SCAN on nine mostly stiff crystals without moments, the gap's dE/d ln V was on average 1.0 eV from the measured one and its dE/dP 7 meV per GPa, though a soft crystal's error per GPa can be many times that, and those tests say nothing of a magnet's slopes."}, "notes": ["The remaining notes are on the crystal's structure and ground state.", "r²SCAN can choose the wrong magnetic order, or give one to a crystal that really has none."], "caution": "Some of these results are doubtful; see the notes after them.", "structure": {"cell": {"a": 3.539, "b": 3.694, "c": 6.899}, "sites": [["Ca", "2q", 0, 0, 0.248], ["Cu", "1f", 0.5, 0.5, 0], ["Co", "1h", 0.5, 0.5, 0.5], ["N", "1b", 0.5, 0, 0], ["N", "1g", 0, 0.5, 0.5]], "relaxed_in": "r²SCAN", "starting_structure": "a calculated one, made by putting other elements into a structure from the Materials Project or the Crystallography Open Database and relaxing it with the learned potential PET-OMat"}, "values": {"gap_slope_with_pressure_meV_per_GPa": -8.5, "gap_slope_with_log_volume_eV": 0.85, "least_direct_gap_slope_with_log_volume_eV": 1.84, "log_moment_slope_with_log_volume": 0.66, "hydrostatic_bulk_modulus_GPa": 101}, "ground_state": {"method": "r²SCAN", "program": "dft", "energy_above_hull_meV_per_atom": 6, "band_gap_eV": 0.45, "magnetic_order": "antiferromagnetic"}, "notes_on_the_results": {"notes": ["With 2% less and more volume (steps of 0.02 in ln V), and the shape and atoms relaxed, in the same magnetic order, the pressure changes by +2.09 and −1.93 GPa, which is a bulk modulus of 101 GPa. Each 1% of volume changes a by 0.22%, b by 0.26% and c by 0.53%.", "The r²SCAN gap changes by −18 meV when squeezed and by +17 meV when stretched, so dE/d ln V is 0.85 eV and dE/dP is −8.5 meV per GPa.", "The least direct gap changes by −37 meV when squeezed and by +36 meV when stretched, so its dE/d ln V is 1.84 eV and its dE/dP is −18.3 meV per GPa.", "The integral of the spin density's size, which is 0.31 μB per atom, changes by −1.33% when squeezed and by +1.29% when stretched, so d ln m/d ln V is 0.66.", "Its elastic constants didn't settle whether the structure is mechanically stable, and these results are for it with its symmetry kept.", "A slope of under 1 eV in the volume is within the method's error, so even its sign is unsure.", "The remaining notes are on the crystal's structure and ground state.", "Without a U, the gap in r²SCAN of a compound with moments on an open d shell can be several times too narrow."]}, "run_times": {"this_property": ["r²SCAN relaxation in a fixed cell, 6 runs (12 atoms, 243 k-points, spin-polarised): from 10 s (2 steps) to 23 s (3 steps) on 16 vCPUs (AMD EPYC), summing to 98 s.", "r²SCAN single point with band energies, 3 runs (12 atoms, 243 k-points, bands at 33 k-points, spin-polarised): 16 to 21 s each on 16 vCPUs (AMD EPYC), summing to 54 s.", "Together these used 41 vCPU-minutes."]}}